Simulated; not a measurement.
{"formula": "Tl3SeI", "space_group": "P6_3/mmc", "property": "orbital make-up of the electronic states", "method": {"name": "r²SCAN+rVV10, with Löwdin's projections of the states", "program": "our DFT code", "known_error": "In our tests on 61 crystals, our DFT code and VASP agreed within 0.05 eV on a centre and 1 point on a share nine times in ten, but another choice of orbitals often changes a share by 10 to 60% of itself, and typically moves a centre by 0.1 eV, or by 0.3 for an early metal's d and 0.7 for a metal's p."}, "notes": ["Our DFT code projects the states on free atoms' orbitals, made orthogonal by Löwdin's method, and our own script averages over energy, so counts and shares are approximate.", "A shell's centre is the mean energy of the middle 80% of its filled states, over all its element's atoms, and its marks are the means around their 10% and 90% points. Its count includes its share of the bonds, so a formally empty shell has one too.", "Energies are from the valence-band top, and states are counted down to −17 eV. A shell may have gaps between its marks, so its centre is a mean and needn't be a level. Weight in a distant band can pull a mark far out, and the centre too.", "The shares of the highest filled and the lowest empty state are means over any states that are degenerate with them. Those within 0.3 eV can differ, since a flatter band nearby can outweigh that state.", "The rest of the states lies in shells that aren't named, such as most elements' outer s, or in no orbital, as between the atoms.", "These states are calculated without spin–orbit coupling, which would split I 5p, Se 4p and Tl 6p.", "The remaining notes are on the crystal's structure and ground state.", "Without spin–orbit coupling, the gap in r²SCAN+rVV10 of a halide of Tl or Pb is typically about 10% too narrow.", "With spin–orbit coupling a gap in r²SCAN+rVV10 is usually too narrow, so it needn't be nearer the real one than the gap without."], "structure": {"cell": {"a": 7.429, "c": 7.562}, "sites": [["Tl", "6h", 0.8219, 0.6438, 0.25], ["Se", "2a", 0, 0, 0], ["I", "2c", "1/3", "2/3", 0.25]], "relaxed_in": "r²SCAN+rVV10", "starting_structure": "a calculated one, made by putting other elements into a structure from the Materials Project or the Crystallography Open Database and relaxing it with the learned potential PET-OMat"}, "values": {"filled_shells": {"Tl 6s": {"electrons_per_atom": 1.8, "centre_eV": -4.65, "lower_mark_eV": -6.3, "upper_mark_eV": -0.9}, "Tl 6p": {"electrons_per_atom": 1.1, "centre_eV": null, "lower_mark_eV": null, "upper_mark_eV": -0.8}, "Se 4p": {"electrons_per_atom": 4.5, "centre_eV": -1.99, "lower_mark_eV": null, "upper_mark_eV": -0.5}, "I 5p": {"electrons_per_atom": 5.3, "centre_eV": -1.94, "lower_mark_eV": -3.0, "upper_mark_eV": -1.2}}, "shares_within_0.3_eV_of_the_valence_band_top_percent": {"Se 4p": 46, "Tl 6s": 30, "Tl 6p": 16, "I 5p": 7, "the rest": 1}, "shares_within_0.3_eV_of_the_conduction_band_bottom_percent": {"Tl 6p": 77, "Tl 6s": 6, "I 5p": 2, "Se 4p": 2, "the rest": 13}, "shares_of_the_highest_filled_state_percent": {"Se 4p": 43, "Tl 6s": 35, "Tl 6p": 16, "I 5p": 5, "the rest": 1}, "shares_of_the_lowest_empty_state_percent": {"Tl 6p": 81, "Tl 6s": 5, "the rest": 14}}, "ground_state": {"method": "r²SCAN+rVV10", "program": "our DFT code", "energy_above_hull_meV_per_atom": 38, "magnetic_order": "none"}, "notes_on_the_results": {"notes": ["Part of Tl 6p lies far down, among the s bands, which pull its lower mark down to −11.8 eV, and can pull its centre too, which comes out at −3.59 eV, so neither is given as a value.", "Part of Se 4p lies far down, among the s bands, which pull its lower mark down to −5.6 eV, so that isn't given as a value."]}, "run_times": {"this_property": ["Our DFT code, r²SCAN+rVV10 single point with density of states (10 atoms, 4×4×4 k-mesh, 648-point k-mesh for the density of states): 26 s on 16 vCPUs (Intel Xeon)."]}}